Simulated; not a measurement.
{"title": "Selective deposition: binding and first reactions of Ru(dmbd)(CO)₃ [tricarbonyl(2,3-dimethylbutadiene)ruthenium] on Si(100)-(2×1), with one NH₂ and one H on each dimer, and every NH₂ on the same side of the row", "notation": "A star marks what is bound to the surface. ·H marks a molecule or ligand that has taken up a hydrogen. dmbd is 2,3-dimethylbutadiene and CO is carbonyl.", "series": [{"series": "Selective deposition: Ru(dmbd)(CO)₃ [tricarbonyl(2,3-dimethylbutadiene)ruthenium] on each surface", "what_changes": "the surface"}, {"series": "Selective deposition: each precursor on Si(100)-(2×1), with one NH₂ and one H on each dimer, and every NH₂ on the same side of the row", "what_changes": "the precursor"}], "method": {"slab": "The slab was cut from the bulk crystal, with 7 atomic layers and an H-capped back. The lowest 2 layers and their H are held. The top's arrangement is the lowest in DFT of several that annealing with the learned potential PET-MAD-S proposed. For this record DFT relaxed all but the 32 held atoms of the slab's 88 (Si₅₆N₄H₂₈), in a periodic cell of 10.87 by 10.87 Å at 90° (1.18 nm²) that is 32.5 Å high.", "dft": "Plane-wave PAW DFT, with a cutoff of 540 eV (around which the plane waves fade out), a 2×2 mesh of k-points shifted from Γ by 0.5 and 0.5 of a step, Gaussian smearing of 0.01 eV and a dipole correction. Each gas is one molecule in a box, at the same cutoff. Structures were converged on r²SCAN+rVV10's own forces, to 0.03 eV/Å unless a doubt says otherwise, by our optimiser, in which a learned potential only chooses the next point. Each energy is then a single point with a search for lower electronic states, magnetic ones included. The values in HSE06-D3(BJ), optB88-vdW, rev-vdW-DF2 and ωB97M-V are such single points on r²SCAN+rVV10's structures, and not those methods' own minima or saddles.", "search_for_poses": "Poses of the whole molecule were proposed by the learned potential PET-MAD-S 1.6.0 and another learned potential, from 240 starts and by brief heating. DFT relaxed 7 of the lowest. The bound state is the lowest that stayed whole, of those and of the reactions' own starts, and a lower one may exist.", "search_for_reactions": "The sorts of reaction were chosen by rule, from the molecule's groups and the face's sites. Each was searched with the potential PET-MAD (PET-MAD-S 1.6, learned from r²SCAN without spin), with D3(BJ) added, from many docked starts at a few sites of each kind and from the lowest poses, by climbing from half-made bonds and by driving them. A second search with a learned potential proposed further paths. DFT followed the likeliest paths of the likeliest sorts, going by their tops and by how firmly their products are held. A product is its own path's, and a lower one may lie at another site. A saddle has a negative curvature in DFT, and was followed down on both sides. No barrier was searched for between the gas, the bound state and a path's own start. A lower path, or another reaction altogether, may exist.", "warnings": "The optimiser's points go through the program's interface for dynamics, which can warn of a trajectory's energy whenever the search jumps to an unrelated structure. A real change of electronic state at a given structure shows against its single point, and is then listed as a doubt.", "states": "All of these are r²SCAN+rVV10's, unless a key names another method. An atom's number is its place in the cell, and a bonded neighbour is any atom within about 1.3 times the sum of the covalent radii, which at a saddle can be a mere contact. Energies count from the surface before the step, with any arriving gas far away. An imaginary wavenumber is from DFT's curvature along a direction that the optimiser's model gave, so its size is a lower limit. Bader's charges are left out where their basins were doubtful, and on a slab with covalent bonds between like atoms, where their signs can mislead. Löwdin's are on another scale, and are too positive by the electrons that their orbitals miss, as their mean shows. A slab's gap and edges are those of the whole thin slab at its k-points, surface states and underside included, so they aren't the material's own. Those points omit Γ, so they can overstate even the slab's gap, and serve only to compare states. Where a molecule has no bound empty level, its LUMO is a state of its box. The dipole is the whole cell's, and is positive where its positive end is on top. Lists of vibrations hold the other atoms still, and so can give a smaller imaginary one. Positions are those of the molecule and the atoms that hold it, with the vacuum along +z."}, "known_errors": ["This method's transition states missed our check against measurements: r²SCAN+rVV10 put 18 of 19, mostly of small molecules on silicon and metals, lower against the gas than experiments do, and was off by 0.38 eV on average (76% of their mean size, or 3.7 decades in a rate at 250 °C), and rev-vdW-DF2 by 0.30 eV (59%). A second check judged r²SCAN+rVV10's mean errors by pass marks that we fixed beforehand. Its measurements are mostly of small molecules, and its desorptions mostly of weakly bound ones, near 200 K. The 55 free-energy barriers to desorption from metals were 22% off, mostly too high, which passes, but is no better than guessing one value for all (rev-vdW-DF2 was 30% off, mostly too low, and misses). Without Au and Ag r²SCAN+rVV10's error is 32%, which would miss. The 31 on bare oxides and graphite were 18% off, which passes (rev-vdW-DF2 was 29% off, and misses). The 20 prefactors of desorption were 1.5 decades off, mostly too high, which only just passes, but is no better than guessing one value for all. The 16 free-energy barriers to a first reaction on metals were 26% off, mostly too low, which misses (rev-vdW-DF2 was 26% off, mostly too low, and misses). The 14 free-energy barriers to a layer's decomposition on metals were 51% off, mostly too high, which misses, and is no better than guessing one value for all (rev-vdW-DF2 was 50% off, and misses). The worst was four times too high, in a perfect layer that left its fragments no free site, and 3 more layers gave no value. The 10 chances that a precursor reacts at a collision were 4.2 decades off, too high in 8, which misses, and is no better than guessing one value for all (rev-vdW-DF2 was 4.0 decades off, too high in 8, and misses). About half of those references are our estimates from the dose that saturates a face, whereas the calculation is for its best site. The 12 chances that H₂ or CH₄ reacts at a collision with a metal were 1.6 decades off, too high in 12, which passes (rev-vdW-DF2 was 1.0 decades off, too high in 10, and passes). The 43 full layers' densities were 27% off, which misses. On metals the outcome was right for 42 of 43 molecules that react on heating, and 18 of 27 that leave whole, which misses. Another 5 of its slowest cases hadn't ended. No rate was checked for a precursor of Mo, Ru or Hf, on a native oxide, or for any precursor on a layer.", "In r²SCAN+rVV10, 39 bound states moved by 0.02 eV on average (1% of the binding), and by 0.2 eV at most. The tops of 34 fastest reactions moved by 0.11 eV (11% of the barrier): four were lower by 0.1 to 0.5 eV, and three were higher, the worst by 0.8 and 1.2 eV. Once a slower reaction's top fell by 0.5 eV, which made it the fastest. Both searches share their potentials and their rules for sites, so they can miss the same path.", "Outside the rates, energies are electronic ones, extrapolated to no smearing, with no zero-point, thermal or entropy terms and no spin–orbit coupling. They hold for this slab and coverage, and the slab's size wasn't varied for this case.", "The face is one ideal slab, without steps, defects or impurities other than any that its description names, and it carries one such molecule in each cell.", "These are calculated steps on ideal slabs, and no forecast of whether or where a film grows, even where the methods agree. A rule that we built on such steps called 22 of 50 published cases of selective deposition rightly (44%), where always saying “no selectivity” gets 25."], "doubts": ["Some of these results are doubtful; see the notes after them."], "binding": {"value": {"quantity": "adsorption energy, which is negative where it binds. With its sign turned it's the barrier to desorption, if none lies in the way of adsorption", "eV": {"r²SCAN+rVV10": -0.62, "HSE06-D3(BJ)": -0.68, "optB88-vdW": -0.77, "rev-vdW-DF2": -0.56, "ωB97M-V": -0.66}, "agreement": "The slab's 5 methods with dispersion agree on the sign, and span 0.21 eV, or 34% of r²SCAN+rVV10's value."}, "relaxed_poses_above_the_lowest_in_r²SCAN+rVV10_eV": "0.00, 0.01, 0.03, 0.05, 0.09, 0.13, 0.38. These are the relaxations' own energies, before any search for a lower magnetic state.", "held_by": "1 hydrogen bond between its O and the face's H", "shortest_distances_Å": {"its O to the face's H": 2.25}, "states": {"the surface alone": {"bonded_neighbours_Å": {"H85": "N83 1.01", "H88": "N86 1.01"}, "loewdin_charges_e": {"H85": 0.33, "H88": 0.33, "mean of all atoms": 0.04}, "gap_eV": {"r²SCAN+rVV10": 1.51, "HSE06-D3(BJ)": 1.96}, "band_edges_from_the_vacuum_eV": {"r²SCAN+rVV10": {"highest_filled": -4.52, "lowest_empty": -3.01}, "HSE06-D3(BJ)": {"highest_filled": -4.82, "lowest_empty": -2.86}}, "dipole_e_Å": 0.43}, "the free molecule": {"bonded_neighbours_Å": {"Ru89": "C108 1.91, C106 1.91, C110 1.91, C95 2.20, C90 2.20, C93 2.21, C91 2.21", "O107": "C106 1.15", "O109": "C108 1.15"}, "loewdin_charges_e": {"Ru89": 0.75, "O107": -0.18, "O109": -0.18, "mean of all atoms": 0.05}, "homo_lumo_gap_eV": {"r²SCAN+rVV10": 4.22, "HSE06-D3(BJ)": 5.02}}, "the bound molecule": {"bonded_neighbours_Å": {"H85": "N83 1.01", "H88": "N86 1.01", "Ru89": "C106 1.90, C108 1.91, C110 1.92, C90 2.21, C95 2.21, C91 2.22, C93 2.22", "O107": "C106 1.15", "O109": "C108 1.15"}, "loewdin_charges_e": {"H85": 0.32, "H88": 0.31, "Ru89": 0.76, "O107": -0.21, "O109": -0.19, "mean of all atoms": 0.04}, "gap_eV": {"r²SCAN+rVV10": 1.53, "HSE06-D3(BJ)": 1.98}, "dipole_e_Å": 0.51}}, "vibrations": {"method": "r²SCAN+rVV10, harmonic, with imaginary wavenumbers written as negative", "moving_atoms": "C9H10O3Ru", "zero_point_energy_less_the_reactants_eV": 0.01, "wavenumbers_per_cm": [3194, 3193, 3126, 3120, 3114, 3112, 3087, 3085, 3017, 3006, 2089, 2033, 1989, 1510, 1495, 1492, 1484, 1466, 1460, 1436, 1401, 1392, 1350, 1277, 1204, 1049, 1040, 1018, 1003, 1002, 945, 931, 922, 821, 791, 733, 626, 593, 574, 536, 512, 511, 492, 478, 465, 461, 454, 448, 432, 398, 381, 356, 325, 208, 188, 169, 158, 101, 97, 96, 85, 74, 63, 49, 45, 35, 28, 23, 16]}, "positions_Å": "N83 -2.42 10.96 16.61; H85 -2.67 10.28 17.31; N86 0.22 2.68 16.61; H88 -0.19 3.58 16.77; Ru89 -2.27 6.00 19.91; C90 -4.11 5.72 21.09; C91 -4.23 4.96 19.88; C92 -5.35 5.20 18.91; C93 -3.20 4.00 19.63; C94 -3.18 3.16 18.40; C95 -2.16 3.92 20.62; H96 -4.80 6.54 21.22; H97 -3.85 5.22 22.02; H98 -5.81 6.17 19.09; H99 -5.03 5.15 17.87; H100 -6.12 4.44 19.05; H101 -2.17 2.78 18.21; H102 -3.53 3.68 17.51; H103 -3.83 2.29 18.55; H104 -1.30 3.30 20.36; H105 -2.41 3.90 21.67; C106 -2.88 7.63 19.14; O107 -3.27 8.62 18.70; C108 -0.90 5.80 18.60; O109 -0.08 5.67 17.81; C110 -1.22 6.72 21.35; O111 -0.62 7.11 22.24"}, "reactions": [{"sort": "loss of its CO to the gas", "equation": "Ru(dmbd)(CO)₃ → Ru(dmbd)(CO)₂* + CO", "reacting_bonds": {"where_the_path's_search_began": "at an NH₂ bonded to one Si", "bonds_to_form": ["Ru89–N86"], "bonds_to_break": ["Ru89–C106"]}, "outcome": "One saddle was found on the path.", "values": [{"quantity": "barrier, from the bound molecule to the highest saddle", "eV": {"r²SCAN+rVV10": 1.64, "HSE06-D3(BJ)": 1.67, "optB88-vdW": 1.54, "rev-vdW-DF2": 1.61, "ωB97M-V": 1.59}, "agreement": "The slab's 5 methods with dispersion span 0.13 eV, or 8% of r²SCAN+rVV10's value."}, {"quantity": "energy of the highest saddle, from the reactants apart", "eV": {"r²SCAN+rVV10": 1.02, "HSE06-D3(BJ)": 0.99, "optB88-vdW": 0.77, "rev-vdW-DF2": 1.05, "ωB97M-V": 0.93}, "agreement": "The slab's 5 methods with dispersion agree on the sign, and span 0.28 eV, or 27% of r²SCAN+rVV10's value."}, {"quantity": "reaction energy with all the products on the surface, from the reactants apart", "eV": {"r²SCAN+rVV10": 0.58, "HSE06-D3(BJ)": 0.45, "optB88-vdW": 0.33, "rev-vdW-DF2": 0.61, "ωB97M-V": 0.3}, "agreement": "The slab's 5 methods with dispersion agree on the sign, and span 0.31 eV, or 53% of r²SCAN+rVV10's value."}, {"quantity": "reaction energy with the by-product in the gas, from the reactants apart", "eV": {"r²SCAN+rVV10": 0.72, "HSE06-D3(BJ)": 0.6, "optB88-vdW": 0.52, "rev-vdW-DF2": 0.73, "ωB97M-V": 0.43}, "agreement": "The slab's 5 methods with dispersion agree on the sign, and span 0.30 eV, or 42% of r²SCAN+rVV10's value."}, {"quantity": "desorption energy of the by-product, which includes the surface's relaxation afterwards, with no barrier searched for", "eV": {"r²SCAN+rVV10": 0.14, "HSE06-D3(BJ)": 0.15, "optB88-vdW": 0.19, "rev-vdW-DF2": 0.12, "ωB97M-V": 0.13}, "agreement": "The slab's 5 methods with dispersion agree on the sign, and span 0.07 eV, or 50% of r²SCAN+rVV10's value."}], "states": [{"state": "the path's start", "is": "a minimum", "energy_eV": -0.45, "lengths_Å": {"Ru89–N86": 3.84, "Ru89–C106": 1.91}, "bonded_neighbours_Å": {"N86": "H87 1.01, H88 1.01, Si56 1.74", "Ru89": "C106 1.91, C110 1.91, C108 1.91, C95 2.20, C90 2.20, C91 2.22, C93 2.23", "C106": "O107 1.15, Ru89 1.91"}, "loewdin_charges_e": {"N86": -0.84, "Ru89": 0.75, "C106": 0.19, "mean of all atoms": 0.04}, "gap_eV": {"r²SCAN+rVV10": 1.5, "HSE06-D3(BJ)": 1.95}, "dipole_e_Å": 0.41}, {"state": "the saddle", "is": "a saddle", "energy_eV": 1.02, "lengths_Å": {"Ru89–N86": 2.77, "Ru89–C106": 2.72}, "angles_deg": {"C106–Ru89–N86": 68}, "imaginary_wavenumber_per_cm": 110, "bonded_neighbours_Å": {"N86": "H88 1.02, H87 1.02, Si56 1.78", "Ru89": "C110 1.86, C108 1.87, C95 2.11, C93 2.22, C90 2.24, C91 2.28", "C106": "O107 1.14"}, "loewdin_charges_e": {"N86": -0.81, "Ru89": 0.69, "C106": 0.16, "mean of all atoms": 0.04}, "gap_eV": {"r²SCAN+rVV10": 1.5, "HSE06-D3(BJ)": 1.96}, "dipole_e_Å": 0.28}, {"state": "the path's end", "is": "a minimum", "energy_eV": 0.58, "lengths_Å": {"Ru89–N86": 2.33, "Ru89–C106": 4.01}, "bonded_neighbours_Å": {"N86": "H88 1.02, H87 1.02, Si56 1.80, Ru89 2.33", "Ru89": "C110 1.88, C108 1.88, C95 2.14, C90 2.19, C93 2.21, C91 2.23, N86 2.33", "C106": "O107 1.13"}, "loewdin_charges_e": {"N86": -0.77, "Ru89": 0.73, "C106": 0.24, "mean of all atoms": 0.04}, "gap_eV": {"r²SCAN+rVV10": 1.51, "HSE06-D3(BJ)": 1.97}, "dipole_e_Å": 0.08}, {"state": "the surface after the step", "is": "a minimum", "lengths_Å": {"Ru89–N86": 2.28}, "bonded_neighbours_Å": {"N86": "H88 1.02, H87 1.02, Si56 1.80, Ru89 2.28", "Ru89": "C108 1.87, C110 1.88, C95 2.14, C90 2.19, C93 2.21, C91 2.22, N86 2.28"}, "loewdin_charges_e": {"N86": -0.76, "Ru89": 0.73, "mean of all atoms": 0.04}, "gap_eV": {"r²SCAN+rVV10": 1.51, "HSE06-D3(BJ)": 1.96}, "band_edges_from_the_vacuum_eV": {"r²SCAN+rVV10": {"highest_filled": -5.07, "lowest_empty": -3.56}, "HSE06-D3(BJ)": {"highest_filled": -5.4, "lowest_empty": -3.44}}, "dipole_e_Å": 0.07}, {"state": "the leaving gas", "is": "a molecule of CO", "bonded_neighbours_Å": {"C106": "O107 1.13"}, "loewdin_charges_e": {"C106": 0.27, "mean of all atoms": 0.09}, "homo_lumo_gap_eV": {"r²SCAN+rVV10": 7.82, "HSE06-D3(BJ)": 9.19}}], "vibrations_at_its_top": {"method": "r²SCAN+rVV10, harmonic, with imaginary wavenumbers written as negative", "moving_atoms": "C9H10O3Ru", "zero_point_energy_less_the_reactants_eV": -0.03, "wavenumbers_per_cm": [3192, 3161, 3130, 3113, 3106, 3084, 3074, 3073, 3014, 3005, 2080, 2016, 1972, 1516, 1513, 1496, 1494, 1480, 1470, 1444, 1407, 1399, 1354, 1272, 1201, 1051, 1039, 1028, 1019, 1000, 999, 927, 908, 855, 784, 727, 626, 582, 579, 538, 525, 511, 502, 473, 456, 434, 422, 411, 347, 328, 279, 205, 193, 181, 173, 158, 117, 106, 101, 93, 81, 75, 70, 59, 46, 37, 31, 19, -114]}, "positions_Å": {"the saddle": "Si56 0.49 2.21 14.99; N86 -0.05 2.61 16.63; H87 -0.73 1.92 16.96; H88 -0.48 3.53 16.69; Ru89 1.10 3.24 19.07; C90 -0.61 3.81 20.40; C91 -0.89 2.50 19.91; C92 -2.16 2.27 19.15; C93 0.12 1.51 20.04; C94 -0.01 0.11 19.51; C95 1.31 1.95 20.73; H96 -1.33 4.58 20.15; H97 -0.14 3.95 21.37; H98 -2.45 3.15 18.59; H99 -2.12 1.41 18.49; H100 -2.96 2.08 19.88; H101 -0.57 0.05 18.58; H102 -0.53 -0.53 20.24; H103 0.97 -0.33 19.35; H104 2.15 1.27 20.73; H105 1.22 2.51 21.66; C106 0.00 5.41 17.85; O107 -0.07 6.47 18.23; C108 2.58 2.40 18.30; O109 3.54 1.86 17.97; C110 2.08 4.70 19.71; O111 2.66 5.51 20.28", "the surface after the step": "Si56 0.50 2.16 14.98; N86 -0.14 2.40 16.65; H87 -0.77 1.62 16.84; H88 -0.74 3.22 16.67; Ru89 0.97 2.69 18.62; C90 -0.83 1.93 19.60; C91 0.13 0.85 19.54; C92 -0.17 -0.44 18.84; C93 1.40 1.12 20.11; C94 2.52 0.12 20.11; C95 1.57 2.44 20.66; H96 -1.74 1.78 19.03; H97 -1.00 2.45 20.54; H98 -0.97 -0.30 18.11; H99 0.70 -0.85 18.33; H100 -0.51 -1.19 19.56; H101 2.53 -0.50 19.22; H102 2.41 -0.55 20.97; H103 3.48 0.62 20.21; H104 2.59 2.71 20.95; H105 0.82 2.86 21.32; C108 2.78 2.59 18.13; O109 3.93 2.43 18.08; C110 0.70 4.55 18.70; O111 0.62 5.68 18.91"}}, {"sort": "addition of the face's Si–H to its dmbd ligand and its Ru", "equation": "Si–H* + Ru(dmbd)(CO)₃ → Si–Ru(CO)₃(dmbd·H)*", "reacting_bonds": {"where_the_path's_search_began": "at a SiH bonded to three Si, with that group's own hydrogen", "bonds_to_form": ["H80–C90", "Ru89–Si52"], "bonds_to_break": ["Si52–H80"], "bonds_free_to_break_or_stay": ["Ru89–C90"]}, "outcome": "Two saddles were found on the path.", "doubts": ["Some of these results are doubtful; see the notes after them."], "values": [{"quantity": "barrier, from the bound molecule to the highest saddle", "eV": {"r²SCAN+rVV10": 1.62, "HSE06-D3(BJ)": 1.51, "optB88-vdW": 1.55, "rev-vdW-DF2": 1.61, "ωB97M-V": 1.72}, "agreement": "The slab's 5 methods with dispersion span 0.21 eV, or 13% of r²SCAN+rVV10's value."}, {"quantity": "energy of the highest saddle, from the reactants apart", "eV": {"r²SCAN+rVV10": 1.0, "HSE06-D3(BJ)": 0.83, "optB88-vdW": 0.78, "rev-vdW-DF2": 1.06, "ωB97M-V": 1.06}, "agreement": "The slab's 5 methods with dispersion agree on the sign, and span 0.28 eV, or 28% of r²SCAN+rVV10's value."}, {"quantity": "reaction energy with all the products on the surface, from the reactants apart", "eV": {"r²SCAN+rVV10": -0.17, "HSE06-D3(BJ)": -0.33, "optB88-vdW": -0.21, "rev-vdW-DF2": 0.02, "ωB97M-V": -0.28}, "agreement": "The slab's 5 methods with dispersion lie on both sides of zero, and span 0.35 eV, or 206% of r²SCAN+rVV10's value."}], "notes": ["Where two minima follow each other on the path, the saddle between them wasn't located. They can differ in conformation or in bonding.", "HSE06-D3(BJ)'s values are less sure, since the program warned of saddle 1 (dispersion reference change)."], "states": [{"state": "saddle 1", "is": "a saddle", "energy_eV": 1.0, "lengths_Å": {"H80–C90": 3.6, "Ru89–Si52": 3.9, "Si52–H80": 1.53, "Ru89–C90": 2.16}, "angles_deg": {"Si52–H80–C90": 152, "Ru89–C90–H80": 40, "H80–Si52–Ru89": 5, "C90–Ru89–Si52": 108}, "imaginary_wavenumber_per_cm": 75, "bonded_neighbours_Å": {"Si52": "H80 1.53, Si44 2.36, Si43 2.36, Si49 2.41", "H80": "Si52 1.53", "Ru89": "C108 1.82, C110 1.94, C106 1.94, C90 2.16, C95 2.17", "C90": "H97 1.09, H96 1.09, C91 1.50, Ru89 2.16"}, "loewdin_charges_e": {"Si52": 0.11, "H80": -0.13, "Ru89": 0.76, "C90": -0.53, "mean of all atoms": 0.04}, "gap_eV": {"r²SCAN+rVV10": 1.51, "HSE06-D3(BJ)": 1.98}, "dipole_e_Å": 0.34, "other_bonds_since_the_reactants": "Ru89–C91 and Ru89–C93 parted"}, {"state": "the path's end", "is": "a minimum", "energy_eV": -0.17, "lengths_Å": {"H80–C90": 1.13, "Ru89–Si52": 2.56, "Si52–H80": 2.78, "Ru89–C90": 2.6}, "bonded_neighbours_Å": {"Si52": "Si44 2.38, Si43 2.38, Si49 2.47, Ru89 2.56", "H80": "C90 1.13, Ru89 1.92", "Ru89": "C110 1.83, C106 1.93, C108 1.94, C95 2.16, H80 1.92, Si52 2.56", "C90": "H96 1.09, H97 1.10, H80 1.13, C91 1.50"}, "loewdin_charges_e": {"Si52": -0.12, "H80": 0.14, "Ru89": 0.67, "C90": -0.43, "mean of all atoms": 0.04}, "gap_eV": {"r²SCAN+rVV10": 1.52, "HSE06-D3(BJ)": 1.99}, "dipole_e_Å": 0.77, "other_bonds_since_the_reactants": "H80–Ru89 formed, and Ru89–C91 and Ru89–C93 parted"}], "notes_on_the_results": {"doubts": ["At saddle 1 none of the step's own bonds is clearly forming or breaking: each is either well beyond a bond's length or little changed by the unstable mode, in which H105 moves most. So it's either a very loose saddle or that of another motion on the way, such as a group's turning. Values that rest on it are this path's, and a better path may lie lower."]}}, {"sort": "addition of the face's N–H to its dmbd ligand and its Ru", "equation": "N–H* + Ru(dmbd)(CO)₃ → N–Ru(CO)₃(dmbd·H)*", "outcome": "Another proposed top converged to a saddle, which wasn't followed down, and is given as an approximate top. In it the H goes to a C that has slipped off the metal. The products were searched for apart. Any doubts or notes on a saddle or a path are the first search's.", "doubts": ["Some of these results are doubtful; see the notes after them."], "values": [{"quantity": "barrier, from the bound molecule to the approximate top", "eV": {"r²SCAN+rVV10": 1.15, "HSE06-D3(BJ)": 1.32, "optB88-vdW": 1.13, "rev-vdW-DF2": 1.13, "ωB97M-V": 1.53}, "agreement": "The slab's 5 methods with dispersion span 0.40 eV, or 35% of r²SCAN+rVV10's value."}, {"quantity": "energy of the approximate top, from the reactants apart", "eV": {"r²SCAN+rVV10": 0.53, "HSE06-D3(BJ)": 0.64, "optB88-vdW": 0.36, "rev-vdW-DF2": 0.57, "ωB97M-V": 0.87}, "agreement": "The slab's 5 methods with dispersion agree on the sign, and span 0.51 eV, or 96% of r²SCAN+rVV10's value."}, {"quantity": "reaction energy with all the products on the surface, from the reactants apart", "eV": {"r²SCAN+rVV10": 0.04, "HSE06-D3(BJ)": 0.1, "optB88-vdW": -0.12, "rev-vdW-DF2": 0.14, "ωB97M-V": 0.05}, "agreement": "The slab's 5 methods with dispersion disagree on the sign, and span 0.26 eV, about a value near zero."}], "notes": ["HSE06-D3(BJ)'s values are less sure, since the program warned of the path's end (dispersion reference change)."], "states": [{"state": "the approximate top", "lengths_Å": {"H74–C90": 1.33, "Ru89–N73": 2.16, "N73–H74": 1.36, "Ru89–C90": 3.4}, "bonded_neighbours_Å": {"N73": "H75 1.02, Si49 1.79, Ru89 2.16", "H74": "C90 1.33", "Ru89": "C108 1.88, C110 1.88, C106 1.93, C95 2.20, C93 2.28, N73 2.16", "C90": "H96 1.09, H97 1.09, H74 1.33, C91 1.42"}, "loewdin_charges_e": {"N73": -0.8, "H74": 0.23, "Ru89": 0.76, "C90": -0.49, "mean of all atoms": 0.04}, "gap_eV": {"r²SCAN+rVV10": 1.55, "HSE06-D3(BJ)": 1.99}, "dipole_e_Å": 0.59}, {"state": "the products together on the surface", "bonded_neighbours_Å": {"N73": "H75 1.02, Si49 1.74, Ru89 2.16", "H74": "C90 1.08", "Ru89": "C108 1.88, C106 1.91, C110 1.91, C95 2.24, C93 2.27, C91 2.34, N73 2.16", "C90": "H74 1.08, H96 1.09, H97 1.10, C91 1.51"}, "loewdin_charges_e": {"N73": -0.9, "H74": 0.2, "Ru89": 0.8, "C90": -0.43, "mean of all atoms": 0.04}, "gap_eV": {"r²SCAN+rVV10": 1.53, "HSE06-D3(BJ)": 1.97}, "dipole_e_Å": 0.85}], "notes_on_the_results": {"doubts": ["Its saddle is DFT's version of a proposed path's top, and wasn't joined to the reactants and the product, so a higher one may lie on the way."]}}], "rates": {"about": "Rates are by transition-state theory, from each named method's energies on r²SCAN+rVV10's structures, with a value for each temperature. The spread is the range of the methods' logarithms. rev-vdW-DF2 and optB88-vdW are close kin, so their agreement shows little. Gases are ideal, with their translation, rigid rotation, symmetry number and spin. Calculated vibrations are r²SCAN+rVV10's harmonic ones, of the whole molecule and of the surface's light atoms that it engages. A small imaginary one counts as real, and any under 50 cm⁻¹ is raised to that. Estimated vibrations come from a rule of ours, which turns a gas's rigid motions into soft vibrations and is fitted to calculated ones, so their prefactors are only typical ones. On 919 calculated states, most of them outside that fit, it misses the free energy's thermal part by 12% on average (about 13-fold in a rate at 280 °C), and by far more with bulky ligands, so it's shifted to match a like calculated state where there is one. Every site is taken to cover 0.2 nm², to match the calculated one, to ignore its neighbours and to trap each molecule that strikes it while it's empty. Desorption follows from that by detailed balance. “At once” marks a constant over kT/h, about 10¹³ s⁻¹, where this theory fails and no spread is given. A reaction's rate is how fast an unreacted site is converted for good, if that were its only reaction. A product can fall back until its by-product leaves, or until a further step uses it up, which is assumed to take a second. Only the time that a site spends unreacted is counted, so a rate can exceed that step's. The rate includes the wait for a molecule, so it can't exceed the collisions, and methods that all reach that limit may still differ on the barrier. Tunnelling, other conformers and a weakly bound molecule's free gliding are left out, so the spread isn't the whole error. These are single steps on an ideal face, and not rates of growth.", "celsius": [150, 250, 350, 450], "gas_pressure_Pa": 10, "log10_collisions_with_a_site_per_second": [4.2, 4.1, 4.1, 4.1], "the_whole_molecule": {"vibrations": "calculated", "entropy_of_adsorption_J_per_mol_K_at_250_C_and_1_bar": -190, "desorption": {"log10_prefactor_per_second_at_250_C": 17.8, "arrhenius_activation_energy_eV_at_250_C": {"r²SCAN+rVV10": 0.51, "optB88-vdW": 0.67, "HSE06-D3(BJ)": 0.57, "ωB97M-V": 0.55}, "log10_rate_constant_per_second": {"r²SCAN+rVV10": [11.7, 12.9, "at once", "at once"], "rev-vdW-DF2": [12.5, "at once", "at once", "at once"], "optB88-vdW": [9.9, 11.4, 12.4, 13.1], "HSE06-D3(BJ)": [11.0, 12.3, "at once", "at once"], "ωB97M-V": [11.2, 12.5, "at once", "at once"], "spread": [2.6, null, null, null]}}, "log10_share_of_sites_taken_if_it_did_not_react": {"r²SCAN+rVV10": [-7.5, -8.8, -9.6, -10.1], "rev-vdW-DF2": [-8.3, -9.4, -10.1, -10.6], "optB88-vdW": [-5.7, -7.3, -8.3, -9.1], "HSE06-D3(BJ)": [-6.8, -8.2, -9.1, -9.7], "ωB97M-V": [-7.0, -8.4, -9.2, -9.8], "spread": [2.6, 2.1, 1.8, 1.5]}}, "reactions": [{"equation": "Ru(dmbd)(CO)₃ → Ru(dmbd)(CO)₂* + CO", "vibrations": "calculated", "over_its_transition_state_from_the_bound_molecule": {"log10_prefactor_per_second_at_250_C": 13.1, "arrhenius_activation_energy_eV_at_250_C": {"r²SCAN+rVV10": 1.63, "rev-vdW-DF2": 1.59, "optB88-vdW": 1.53, "HSE06-D3(BJ)": 1.66, "ωB97M-V": 1.58}, "log10_rate_constant_per_second": {"r²SCAN+rVV10": [-6.3, -2.6, -0.1, 1.7], "rev-vdW-DF2": [-5.9, -2.3, 0.2, 2.0], "optB88-vdW": [-5.1, -1.6, 0.7, 2.4], "HSE06-D3(BJ)": [-6.7, -2.9, -0.3, 1.5], "ωB97M-V": [-5.7, -2.1, 0.3, 2.1], "spread": [1.6, 1.3, 1.0, 0.9]}}, "log10_reverse_rate_constant_per_second": {"r²SCAN+rVV10": [7.5, 8.4, 9.1, 9.6], "rev-vdW-DF2": [7.5, 8.4, 9.1, 9.6], "optB88-vdW": [7.5, 8.4, 9.1, 9.6], "HSE06-D3(BJ)": [6.3, 7.5, 8.3, 8.9], "ωB97M-V": [5.2, 6.6, 7.6, 8.3], "spread": [2.3, 1.8, 1.5, 1.3]}, "desorption_of_its_by_product": "at once", "log10_chance_that_a_colliding_molecule_reacts_before_it_leaves": {"r²SCAN+rVV10": [-18.0, -15.5, -13.8, -12.5], "rev-vdW-DF2": [-18.3, -15.8, -14.0, -12.7], "optB88-vdW": [-15.0, -13.1, -11.7, -10.7], "HSE06-D3(BJ)": [-17.6, -15.2, -13.5, -12.2], "ωB97M-V": [-16.9, -14.6, -13.0, -11.8], "spread": [3.3, 2.7, 2.3, 2.0]}, "log10_rate_per_site_per_second_if_it_were_the_only_reaction": {"r²SCAN+rVV10": [-13.8, -11.4, -9.7, -8.4], "rev-vdW-DF2": [-14.1, -11.6, -9.9, -8.6], "optB88-vdW": [-10.8, -8.9, -7.6, -6.6], "HSE06-D3(BJ)": [-13.4, -11.0, -9.4, -8.2], "ωB97M-V": [-12.8, -10.5, -8.9, -7.8], "spread": [3.3, 2.7, 2.3, 2.0]}}, {"equation": "Si–H* + Ru(dmbd)(CO)₃ → Si–Ru(CO)₃(dmbd·H)*", "note": "By r²SCAN+rVV10 at 250 °C its product mostly falls back, so its rate rests on the assumed further step, and would be higher if that is quicker.", "vibrations": "calculated and estimated", "over_its_transition_state_from_the_bound_molecule": {"log10_prefactor_per_second_at_250_C": 12.4, "log10_rate_constant_per_second": {"r²SCAN+rVV10": [-6.5, -2.9, -0.5, 1.3], "rev-vdW-DF2": [-6.5, -2.9, -0.4, 1.3], "optB88-vdW": [-5.7, -2.3, 0.1, 1.8], "HSE06-D3(BJ)": [-5.3, -1.9, 0.4, 2.0], "ωB97M-V": [-7.7, -3.9, -1.3, 0.6], "spread": [2.4, 2.0, 1.7, 1.4]}}, "log10_rate_per_site_per_second_if_it_were_the_only_reaction": {"r²SCAN+rVV10": [-14.1, -13.1, -13.3, -13.5], "rev-vdW-DF2": [-15.2, -14.9, -14.9, -14.8], "optB88-vdW": [-12.2, -12.6, -13.0, -13.2], "HSE06-D3(BJ)": [-12.1, -11.5, -12.0, -12.4], "ωB97M-V": [-14.7, -12.4, -12.4, -12.7], "spread": [3.1, 3.4, 2.9, 2.4]}}, {"equation": "N–H* + Ru(dmbd)(CO)₃ → N–Ru(CO)₃(dmbd·H)*", "note": "An approximate top stands in for its transition state, so its rate is rough. By r²SCAN+rVV10 at 150 °C its product mostly falls back, so its rate rests on the assumed further step, and would be higher if that is quicker.", "vibrations": "calculated", "over_its_transition_state_from_the_bound_molecule": {"log10_prefactor_per_second_at_250_C": 11.2, "log10_rate_constant_per_second": {"r²SCAN+rVV10": [-1.1, 1.3, 2.9, 4.0], "rev-vdW-DF2": [-0.8, 1.5, 3.1, 4.2], "optB88-vdW": [-0.8, 1.5, 3.0, 4.2], "HSE06-D3(BJ)": [-3.1, -0.4, 1.5, 2.8], "ωB97M-V": [-5.6, -2.4, -0.2, 1.4], "spread": [4.8, 3.9, 3.3, 2.8]}}, "log10_rate_per_site_per_second_if_it_were_the_only_reaction": {"r²SCAN+rVV10": [-16.7, -16.5, -16.2, -16.1], "rev-vdW-DF2": [-17.8, -17.4, -17.0, -16.7], "optB88-vdW": [-14.8, -14.9, -15.0, -15.0], "HSE06-D3(BJ)": [-17.4, -17.0, -16.7, -16.5], "ωB97M-V": [-16.8, -16.5, -16.3, -16.1], "spread": [3.0, 2.5, 2.0, 1.7]}}]}, "notes_on_the_results": {"doubts": ["D3's coefficients for Ru switch near these structures, by a step of about 0.09 eV for each such atom, so HSE06-D3(BJ)'s values are less sure."]}, "run_times": ["placing of the adsorbate's starts, by geometry alone: 4 s on 4 vCPUs (AMD EPYC).", "relaxations with a learned potential, and not DFT, 2 runs (111 atoms): 2 to 49 s each on one shared H100.", "anneals by molecular dynamics, and relaxations with a learned potential, and not DFT, 5 runs (109 to 111 atoms): 51 to 66 s each on one shared H100.", "search for poses with the learned potential PET-MAD-S 1.6.0 and D3 (111 atoms): 1,558 s on 16 vCPUs (AMD EPYC).", "r²SCAN+rVV10 relaxation, with the learned potential PET-MAD choosing the steps, 21 runs (88 to 111 atoms): 41 to 711 s each on 16 vCPUs (AMD EPYC, Intel Xeon).", "r²SCAN+rVV10 single point, with a search for lower electronic states, 37 runs (88 to 111 atoms): 69 to 1,193 s each on 16 vCPUs (AMD EPYC, Intel Xeon).", "r²SCAN+rVV10 relaxation of a molecule in the DFT code, with the learned potential PET-MAD choosing the steps (23 atoms): 43 s on 16 vCPUs (AMD EPYC).", "r²SCAN+rVV10 single point of a molecule in the DFT code, with a search for lower electronic states (23 atoms): 45 s on 16 vCPUs (AMD EPYC).", "search for the step's paths with the learned potential PET-MAD and D3(BJ), 3 runs (111 atoms): 2,145 to 4,748 s each on 16 vCPUs (AMD EPYC, Intel Xeon).", "first guesses at the step's saddles with the learned potential PET-MAD and D3(BJ), 3 runs (111 atoms): 335 to 478 s each on 16 vCPUs (Intel Xeon).", "searches for saddles and their ends with a learned potential, and not DFT, 9 runs (111 atoms): 24 to 291 s each on one shared H100.", "turning groups about their bonds, with no energies, 3 runs: 2 s each on 4 vCPUs (Intel Xeon).", "checks of the proposed structures with the learned potential PET-MAD and D3(BJ), 3 runs (111 atoms): 265 to 382 s each on 8 vCPUs (AMD EPYC, Intel Xeon).", "r²SCAN+rVV10 search for saddles and their ends in the DFT code, with the learned potential PET-MAD choosing the steps, 4 runs (111 atoms): 694 to 2,898 s each on 32 vCPUs (AMD EPYC).", "r²SCAN+rVV10 search for saddles and their ends in the DFT code, with the learned potential PET-MAD choosing the steps, 6 runs (111 atoms): 1,375 to 6,810 s each on 16 vCPUs (AMD EPYC, Intel Xeon).", "rev-vdW-DF2 single point of a molecule in the DFT code, with a search for lower electronic states (23 atoms): 19 s on 16 vCPUs (AMD EPYC).", "optB88-vdW single point of a molecule in the DFT code, with a search for lower electronic states (23 atoms): 19 s on 16 vCPUs (AMD EPYC).", "HSE06-D3(BJ) single point of a molecule in the DFT code, with a search for lower electronic states (23 atoms): 10 s on one H200.", "ωB97M-V single point of a molecule in the DFT code, with a search for lower electronic states (23 atoms): 23 s on one H200.", "rev-vdW-DF2 single point, with a search for lower electronic states, 4 runs (88 to 111 atoms): 59 to 162 s each on 16 vCPUs (AMD EPYC, Intel Xeon).", "optB88-vdW single point, with a search for lower electronic states, 4 runs (88 to 111 atoms): 48 to 164 s each on 16 vCPUs (AMD EPYC, Intel Xeon).", "HSE06-D3(BJ) single point, with a search for lower electronic states, 4 runs (88 to 111 atoms): 525 to 1,510 s each on 16 vCPUs (Intel Xeon).", "ωB97M-V single point, with a search for lower electronic states, 2 runs (88 to 111 atoms): 1,785 to 1,810 s each on 16 vCPUs (AMD EPYC, Intel Xeon).", "rev-vdW-DF2 single points on 4 structures in the DFT code, with a search for lower electronic states, 3 runs (111 atoms): 333 to 1,463 s each on 16 vCPUs (Intel Xeon).", "optB88-vdW single points on 4 structures in the DFT code, with a search for lower electronic states, 3 runs (111 atoms): 288 to 690 s each on 16 vCPUs (AMD EPYC, Intel Xeon).", "HSE06-D3(BJ) single points on 4 structures in the DFT code, with a search for lower electronic states, 3 runs (111 atoms): 1,736 to 5,615 s each on 16 vCPUs (AMD EPYC, Intel Xeon).", "a run of the DFT code that needed more memory, 6 runs (109 to 111 atoms): 1,617 to 22,376 s each on 16 vCPUs (AMD EPYC, Intel Xeon).", "ωB97M-V single points on 4 structures in the DFT code, with a search for lower electronic states, 3 runs (111 atoms): 5,177 to 8,634 s each on 32 vCPUs (AMD EPYC, Intel Xeon).", "r²SCAN+rVV10 relaxation of a molecule in the DFT code, with the learned potential PET-MAD choosing the steps, 2 runs (2 atoms): 28 to 37 s each on 8 vCPUs (Intel Xeon).", "r²SCAN+rVV10 single point of a molecule in the DFT code, with a search for lower electronic states, 2 runs (2 atoms): 32 to 46 s each on 8 vCPUs (Intel Xeon).", "rev-vdW-DF2 single point of a molecule in the DFT code, with a search for lower electronic states, 2 runs (2 atoms): 12 to 30 s each on 8 vCPUs (AMD EPYC, Intel Xeon).", "optB88-vdW single point of a molecule in the DFT code, with a search for lower electronic states, 2 runs (2 atoms): 12 to 28 s each on 8 vCPUs (AMD EPYC, Intel Xeon).", "HSE06-D3(BJ) single point of a molecule in the DFT code, with a search for lower electronic states, 2 runs (2 atoms): 11 to 17 s each on 8 vCPUs (AMD EPYC, Intel Xeon).", "ωB97M-V single point of a molecule in the DFT code, with a search for lower electronic states, 2 runs (2 atoms): 27 to 79 s each on 8 vCPUs (AMD EPYC, Intel Xeon).", "rev-vdW-DF2 single points on 5 structures in the DFT code, with a search for lower electronic states (111 atoms): 1,127 s on 16 vCPUs (Intel Xeon).", "optB88-vdW single points on 5 structures in the DFT code, with a search for lower electronic states (111 atoms): 1,292 s on 16 vCPUs (Intel Xeon).", "HSE06-D3(BJ) single points on 5 structures in the DFT code, with a search for lower electronic states (111 atoms): 2,152 s on 16 vCPUs (AMD EPYC).", "ωB97M-V single points on 5 structures in the DFT code, with a search for lower electronic states (111 atoms): 16,052 s on 32 vCPUs (Intel Xeon).", "r²SCAN+rVV10 force constants by finite differences in the DFT code, 17 runs (23 to 111 atoms): 257 to 2,457 s each on 16 vCPUs (AMD EPYC, Intel Xeon).", "ωB97M-V single point, with a search for lower electronic states, 2 runs (111 atoms): 1,462 to 1,735 s each on 32 vCPUs (AMD EPYC).", "r²SCAN+rVV10 force constants by finite differences in the DFT code (2 atoms): 28 s on 8 vCPUs (AMD EPYC)."]}